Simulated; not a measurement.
{"formula": "CaCrOTe2", "space_group": "C2/m", "property": "magnetic moments under pressure", "method": {"name": "r²SCAN, from cells of slightly less and more volume with the shape and atoms relaxed, at 0 K", "program": "dft", "known_error": "In our tests of r²SCAN on three strongly magnetic metals, the net moment's fall with pressure was within 12% of the measured one in two of them, but three times too small in YFe₂, and in 29 crystals whose d ln m/d ln V was 1 or more, another meta-GGA found no magnetic order in half, and typically differed by a factor of two in the rest."}, "notes": ["The values leave out spin–orbit coupling.", "The remaining notes are on the crystal's structure and ground state.", "r²SCAN can give a metal moments that are too large, or that the real one lacks, and can choose the wrong order."], "caution": "Some of these results are doubtful; see the notes after them.", "structure": {"cell": {"a": 12.191, "b": 3.821, "c": 9.328, "beta": 92.49}, "sites": [["Ca", "4i", 0.2154, 0, 0.3578], ["Cr", "2a", 0, 0, 0], ["Cr", "2d", 0, 0.5, 0.5], ["O", "4i", 0.3457, 0, 0.5421], ["Te", "4i", 0.0564, 0, 0.7147], ["Te", "4i", 0.3499, 0, 0.9348]], "relaxed_in": "r²SCAN", "starting_structure": "a calculated one, made by putting other elements into a structure from the Materials Project or the Crystallography Open Database and relaxing it with the learned potential PET-OMat"}, "values": {"log_moment_slope_with_log_volume": 0.77, "hydrostatic_bulk_modulus_GPa": 56.5}, "ground_state": {"method": "r²SCAN", "program": "dft", "energy_above_hull_meV_per_atom": 204, "magnetic_order": "antiferromagnetic"}, "notes_on_the_results": {"notes": ["With 2% less and more volume (steps of 0.02 in ln V), and the shape and atoms relaxed, in the same magnetic order, the pressure changes by +1.19 and −1.07 GPa, which is a bulk modulus of 56.5 GPa. Each 1% of volume changes a by 0.26%, b by 0.33% and c by 0.41%, and the angles too.", "The integral of the spin density's size, which is 0.78 μB per atom, changes by −1.53% when squeezed and by +1.57% when stretched, so d ln m/d ln V is 0.77.", "In this method a strain lowers the structure's energy, so it is mechanically unstable, and these results are for it with its symmetry kept."]}, "run_times": {"this_property": ["r²SCAN relaxation in a fixed cell, 7 runs (20 atoms, 216 k-points, spin-polarised): from 56 s (2 steps) to 1.8 min (5 steps) on 16 vCPUs (AMD EPYC), summing to 9.9 min."]}}